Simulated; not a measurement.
{"compound": "La(hmds)(C5Me5)2", "formula": "C26H48LaNSi2", "g_per_mol": 569.8, "ligands_with_charges_guessed_from_their_bond_lengths": {"hmds": "C[Si](C)(C)[N-][Si](C)(C)C, bound by 1 N", "C5Me5": "Cc1c(C)c(C)[c-](C)c1C, bound by 5 C"}, "crystal": "The start is a measured structure (at 155 K, William J. Evans et al., 2009, doi:10.1021/ja808763y; COD 4103945). As it's used here, it's in P-3 and is made of molecules, with 6 C26H48LaNSi2 in a primitive cell.", "method": "Plane-wave PAW DFT in VASP 6.6.1, at 520 eV, without spin–orbit coupling. rev-vdW-DF2 relaxed the crystal, with its cell and in its starting symmetry unless a mode at Γ proved clearly unstable, and the free molecule. r²SCAN-D4, r²SCAN+rVV10 and, in all but the dearest crystals, PBE0-D4 are single points on those structures. The compound is taken to stay this crystal and to evaporate whole: melting, other crystal forms, the loss of a ligand and decomposition weren't calculated, so a value doesn't show that it can be sublimed. Each molecule is in a cube that keeps it over 9 Å from its images, with a dipole correction. The crystal's k-mesh is 1×1×1 for its energies, in a primitive cell of 15.5×17.7×17.7 Å, and repeats over at least 10.5 Å for its relaxation. PBE0's exact exchange is cut off at 7 Å in both phases. No larger or smaller molecule was tried in the vapour. Its vibrations weren't calculated, so it has no vapour pressure, and the crystal's stability is untested.", "known_errors": ["In a check against measurements, rev-vdW-DF2 met our marks for enthalpies and temperatures, but missed our mark for changes between like compounds. They're mostly halides, carbonyls, cyclopentadienyls and β-diketonates, with no amide or alkoxide. Some vibrations, single points and gases' shapes were redone after its first scores.", "On 69 measured crystals the enthalpy's mean error was 13% in rev-vdW-DF2, 13% in r²SCAN-D4, 19% in r²SCAN+rVV10 and 11% in PBE0-D4, with biases of +8%, +3%, +17% and +3%. Part of that is the measurements', as two of one compound differ by 13% on average, in the 39 that have several. In rev-vdW-DF2 the change between 92 like pairs was off by 14 kJ/mol (81% of its mean size), with the right sign in 40 of the 53 changes of 10 kJ/mol or more.", "On 29, the kelvins at which a measured pressure is reached were off by 8%, 12%, 8% and 12%, in that order of methods, and the pressures by a mean 1.0, 1.6, 1.0 and 1.7 powers of ten. For the 16 metal-organics, hypothetical packings included, log10 of the calculated pressure over the measured one averaged +1.2, +1.9, +0.1 and +2.4, and 9 M(acac)3's entropies of sublimation were 12 to 20% too high, which r²SCAN+rVV10's high enthalpies offset.", "Hypothetical packings were off by 24% in 25 enthalpies and 15% in 6 temperatures, in rev-vdW-DF2. The worst temperature, ZrBr4's, was off by -44%.", "A second DFT program, our DFT code, repeated 44 early crystals' static energies on the same structures. It differed by a mean 1.5% in r²SCAN+rVV10, but was always lower in rev-vdW-DF2: by 4 to 7% for compounds with carbon, and by up to 18% for halides.", "In small crystals, 680 eV (six tested) or finer grids (five) moved the static energies by 0.6% at most. Another 3 Å on the least vacuum and the mesh's least repeat (eleven) moved them by up to 0.3%, or 2% in SbI3. A larger cell for the vibrations moved six crystals' entropies by up to 1.6%, and their lowest optical modes by up to 7%, but in 39 whose first cell had forces of over 0.04 eV/Å it moved the entropy by up to 6%, and in 17 of those a low mode by 10 to 58%. ", "For a random 30 early molecules of over 35 atoms, a longer search of the gas's shapes, from another seed, gained at most 0.6 kJ/mol (0.3% of the static energy). "], "spin": {"net_unpaired_electrons": "0", "about": "No other spin of the crystal's own molecule was calculated."}, "sublimation": [{"change": "La(hmds)(C5Me5)2, crystal → La(hmds)(C5Me5)2, gas", "static_energy_kJ_per_mol": {"rev-vdW-DF2": 150.2, "r²SCAN-D4": 129.8, "r²SCAN+rVV10": 153.1, "PBE0-D4": 123.4, "range": "29.7 kJ/mol, 21% of their mean size"}, "enthalpy_at_298_K_kJ_per_mol_guessed_as_2RT_less": {"rev-vdW-DF2": 145.2, "r²SCAN-D4": 124.9, "r²SCAN+rVV10": 148.2, "PBE0-D4": 118.4, "range": "29.8 kJ/mol, 22% of their mean size"}}], "parts_of_the_first_static_energy_kJ_per_mol": {"parting_the_rigid_molecules_in_rev-vdW-DF2": 157.9, "their_relaxing_in_the_gas_in_rev-vdW-DF2": -7.7, "the_D4_term_of_r²SCAN-D4": 96.5, "the_D4_term_of_PBE0-D4": 150.8}, "in_rev-vdW-DF2": {"mean_bonds_Å": {"measured": {"La–N": 2.392, "La–C": 2.85}, "relaxed_crystal": {"La–N": 2.374, "La–C": 2.86}, "gas": {"La–N": 2.381, "La–C": 2.854}}, "crystal": {"density_g_per_cm3": 1.352, "short_contacts_between_molecules_Å": {"H···H": 2.13, "C···H": 2.73, "C···C": 3.41}, "space_group": "P-3", "hall_symbol": "-P 3", "cell_Å_and_degrees": [17.694, 17.694, 15.485, 90.0, 90.0, 120.0], "fractional_sites": "La 0.2963 0.9595 0.7507; Si 0.4255 0.1545 0.6387; Si 0.4143 0.1584 0.8404; N 0.3934 0.1122 0.7401; C 0.2844 0.7650 0.6255; C 0.2389 0.7236 0.8287; C 0.4679 0.9395 0.6143; C 0.3831 0.8739 0.9353; C 0.5275 0.0124 0.8045; C 0.0839 0.7502 0.7060; C 0.1003 0.8279 0.8977; C 0.1253 0.8980 0.5737; C 0.1440 0.0246 0.8773; C 0.1652 0.0722 0.6806; C 0.3584 0.0596 0.5628; C 0.4029 0.2458 0.6130; C 0.5453 0.1987 0.6169; C 0.3680 0.2329 0.8582; C 0.5333 0.2230 0.8704; C 0.3322 0.8236 0.7004; C 0.3097 0.8062 0.7894; C 0.4138 0.9036 0.6948; C 0.3767 0.8755 0.8387; C 0.4414 0.9353 0.7803; C 0.1158 0.8433 0.7302; C 0.1220 0.8778 0.8146; C 0.1352 0.9115 0.6696; C 0.1445 0.9671 0.8060; C 0.1524 0.9879 0.7165; C 0.3614 0.0623 0.9187; H 0.2508 0.7900 0.5840; H 0.3295 0.7563 0.5828; H 0.2346 0.6998 0.6480; H 0.1947 0.6771 0.7803; H 0.1989 0.7348 0.8762; H 0.2679 0.6900 0.8643; H 0.5165 0.9178 0.6091; H 0.4280 0.9173 0.5551; H 0.5051 0.0113 0.6131; H 0.3232 0.8629 0.9685; H 0.3942 0.8204 0.9562; H 0.4377 0.9348 0.9611; H 0.5264 0.0374 0.8693; H 0.5481 0.0671 0.7588; H 0.5796 0.9951 0.8054; H 0.1191 0.7446 0.6498; H 0.0140 0.7162 0.6882; H 0.0912 0.7131 0.7590; H 0.0406 0.8217 0.9275; H 0.1523 0.8586 0.9469; H 0.0877 0.7611 0.8870; H 0.0594 0.8438 0.5580; H 0.1717 0.8807 0.5443; H 0.1336 0.9564 0.5400; H 0.0901 0.0384 0.8682; H 0.2042 0.0887 0.8805; H 0.1346 0.9932 0.9410; H 0.1818 0.0797 0.6114; H 0.1055 0.0770 0.6880; H 0.2177 0.1293 0.7143; H 0.3669 0.0026 0.5750; H 0.2884 0.0384 0.5674; H 0.3769 0.0766 0.4945; H 0.3324 0.2228 0.6123; H 0.4332 0.2978 0.6621; H 0.4301 0.2760 0.5497; H 0.5659 0.1502 0.6289; H 0.5848 0.2551 0.6592; H 0.5624 0.2215 0.5496; H 0.3614 0.2438 0.9273; H 0.4124 0.2972 0.8295; H 0.3037 0.2083 0.8275; H 0.5651 0.1831 0.8684; H 0.5422 0.2511 0.9358; H 0.5686 0.2780 0.8254; H 0.3852 0.0160 0.9080; H 0.2891 0.0260 0.9192; H 0.3809 0.0857 0.9854"}, "gas": {"La(hmds)(C5Me5)2": {"search": "The learned potential OrbMol-v2 relaxed 40 shaken starts, with any groups turned, and no other isomer tried. DFT relaxed the shape that it has in the crystal's start, and the potential's lowest. They ended within 0.3 kJ/mol. One ring was then turned halfway to its next atom and it was relaxed again, which gained under 0.3 kJ/mol, if anything.", "ligand_atoms_at_bonding_distance": "La has 10 C and 1 N", "dipole_D": 1.35, "structure_Å": "La 0.247 0.256 0.071; Si -2.002 -2.193 0.999; Si -1.704 -1.638 -2.056; N -1.377 -1.423 -0.393; C 3.012 0.370 2.738; C 3.863 1.785 -0.055; C 2.083 -2.562 2.030; C 3.169 -0.141 -2.383; C 2.058 -2.905 -1.103; C 1.432 3.689 1.566; C 0.872 3.645 -1.629; C -0.989 2.394 3.005; C -2.070 2.576 -2.026; C -3.230 1.693 0.768; C -1.233 -1.262 2.473; C -3.877 -2.096 1.188; C -1.559 -4.025 1.123; C -3.463 -1.167 -2.557; C -1.429 -3.390 -2.703; C 2.775 -0.145 1.346; C 3.108 0.501 0.123; C 2.306 -1.460 1.034; C 2.818 -0.402 -0.945; C 2.339 -1.621 -0.379; C 0.297 3.020 0.849; C 0.024 3.039 -0.547; C -0.834 2.453 1.512; C -1.290 2.510 -0.744; C -1.823 2.155 0.527; C -0.471 -0.499 -2.959; H 2.118 0.292 3.383; H 3.811 -0.200 3.245; H 3.321 1.425 2.734; H 3.886 2.385 0.864; H 3.449 2.416 -0.858; H 4.913 1.576 -0.332; H 2.998 -3.173 2.142; H 1.837 -2.176 3.032; H 1.279 -3.250 1.731; H 2.753 0.810 -2.762; H 4.265 -0.074 -2.513; H 2.817 -0.943 -3.047; H 1.881 -2.748 -2.177; H 1.173 -3.420 -0.697; H 2.910 -3.604 -1.017; H 1.855 3.067 2.371; H 1.084 4.623 2.044; H 2.252 3.960 0.887; H 0.403 4.556 -2.042; H 1.031 2.964 -2.485; H 1.864 3.935 -1.254; H -1.035 3.412 3.434; H -0.147 1.885 3.506; H -1.913 1.878 3.306; H -2.692 3.490 -2.055; H -2.755 1.724 -2.152; H -1.416 2.612 -2.911; H -3.351 1.228 1.758; H -3.939 2.540 0.723; H -3.556 0.957 0.017; H -0.126 -1.253 2.465; H -1.597 -0.222 2.528; H -1.507 -1.737 3.429; H -4.246 -1.060 1.157; H -4.378 -2.653 0.379; H -4.200 -2.544 2.143; H -0.485 -4.210 0.972; H -2.101 -4.599 0.353; H -1.841 -4.441 2.105; H -3.583 -1.166 -3.653; H -4.182 -1.896 -2.146; H -3.757 -0.174 -2.182; H -0.415 -3.759 -2.487; H -1.584 -3.435 -3.794; H -2.145 -4.090 -2.240; H 0.569 -0.841 -2.821; H -0.542 0.563 -2.656; H -0.654 -0.498 -4.046"}}}, "run_times": ["r²SCAN single point on a molecule, to choose its spin, in VASP (78 atoms): 80 s on 32 vCPUs (Intel Xeon).", "rev-vdW-DF2 relaxation of a crystal and its cell in VASP (468 atoms): 7,641 s on 32 vCPUs (AMD EPYC).", "single points on a crystal, up to r²SCAN+rVV10, in VASP (468 atoms): 4,712 s on 32 vCPUs (Intel Xeon).", "single points on a crystal, up to PBE0, in VASP (468 atoms): 5,793 s on 32 vCPUs (AMD EPYC).", "rev-vdW-DF2 single point on a molecule in its crystal's shape, in VASP (78 atoms): 167 s on 32 vCPUs (Intel Xeon).", "a search of a molecule's shapes, with the learned potential OrbMol-v2 (78 atoms): 710 s on 8 vCPUs (AMD EPYC).", "rev-vdW-DF2 relaxation of a molecule in VASP, 3 runs (78 atoms): 724 to 2,763 s each on 32 vCPUs (AMD EPYC).", "single points on a molecule, up to r²SCAN+rVV10, in VASP (78 atoms): 928 s on 32 vCPUs (AMD EPYC).", "single points on a molecule, up to PBE0, in VASP (78 atoms): 368 s on 32 vCPUs (AMD EPYC)."]}